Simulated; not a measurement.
{"series": "Knocking atoms off bare Si(100), with buckled dimers (p(2×2)), then modified (added HBr: 8 in the cell, or 6.8 per nm²), along the normal", "what_changes": "the kicked atoms", "about": "These values are gathered from the members' own records, and the series may have further members that aren't given here. A pair of members is compared in the methods that have both. The methods disagree on it if two put it in opposite orders, each by more than any stated margin, and it's otherwise too close to tell if one is within that margin. Signs are counted likewise. A percentage is null where the mean size is within the margin. Agreement between methods doesn't show that they're right.", "quantities": [{"quantity": "the least kick that takes it off, in eV", "methods_and_checks": ["Molecular dynamics in r²SCAN in VASP, on few k-points, with each threshold found to within 3%. Where surfaces are compared, each has one site, chosen for its few bonds to the host, and beside a foreign atom if any is. It needn't be the easiest site. A group's atoms all get the same velocity, and the threshold for a recoil of just one of them could be quite different. A sample was searched again in other functionals. Three thresholds in r²SCAN were checked against electron-beam damage. A threshold's largest part is the energy to free an atom, which was checked by 24 elements' cohesive energies, without zero-point or spin–orbit terms. In r²SCAN those are a mean of 0.36 eV (6%) off, and the differences between elements 0.51 eV (25%), of which 94% have the right sign. The three thresholds meet the marks that were set beforehand, but those differences miss theirs, of 20%, so a comparison between elemental solids is rough."], "members": [{"member": "Br from atom 52, with 1 bond to Si", "note": "Br₂(SiH) leaves. Its own record lists doubts.", "r²SCAN": 4.0}, {"member": "H from atom 56, with 1 bond to Si", "r²SCAN": 3.95}, {"member": "Si from atom 50, with 4 bonds to Br, H and Si", "note": "The search was stopped unfinished, for want of computing time. A kick of 6.957 eV took the Si off, as SiHBr₂. One of 5.925 eV didn't."}, {"member": "SiBr₃(SiH) from atom 49, with 2 bonds to Si", "note": "A weaker kick tears the group apart, so this doesn't show how strongly its leading atom is held. Its own record lists doubts.", "r²SCAN": 7.15}, {"member": "SiHBr₂ from atom 50, with 1 bond to Si", "r²SCAN": 3.47}]}, {"quantity": "the frozen removal energy, in eV", "methods_and_checks": ["In VASP, on few k-points. The energy to take the kicked atoms far away with every atom frozen, theirs and the slab's, as single points on the r²SCAN structure. The slab and the free atoms are each neutral, and each the lowest that a few starting spins led to. The other methods start from r²SCAN's electronic states, and only rVV10 has long-range dispersion. Nothing relaxes, so it's more than a desorption energy. It can't be measured."], "members": [{"member": "Br from atom 52, with 1 bond to Si", "note": "Its own record lists doubts.", "r²SCAN": 3.85, "r²SCAN+rVV10": 3.99, "PBEsol": 4.06, "RPBE": 3.42, "HSE06": 3.77}, {"member": "H from atom 56, with 1 bond to Si", "r²SCAN": 3.63, "r²SCAN+rVV10": 3.65, "PBEsol": 3.63, "RPBE": 3.41, "HSE06": 3.61}, {"member": "Si from atom 50, with 4 bonds to Br, H and Si", "r²SCAN": 11.23, "r²SCAN+rVV10": 11.36, "PBEsol": 11.31, "RPBE": 10.32, "HSE06": 11.48}, {"member": "SiBr₃(SiH) from atom 49, with 2 bonds to Si", "note": "Its own record lists doubts.", "r²SCAN": 4.46, "r²SCAN+rVV10": 5.1, "PBEsol": 4.33, "RPBE": 3.07, "HSE06": 4.19}, {"member": "SiHBr₂ from atom 50, with 1 bond to Si", "r²SCAN": 2.68, "r²SCAN+rVV10": 3.07, "PBEsol": 2.8, "RPBE": 1.93, "HSE06": 2.56}], "agreement": {"margin": 0.1, "all methods": {"on_each_member's_sign": {"agree": 5, "disagree": 0}, "on_each_pair's_order": {"agree": 7, "disagree": 2, "too_close_to_tell": 1}}, "r²SCAN+rVV10 against r²SCAN": {"on_each_member's_sign": {"agree": 5, "disagree": 0}, "on_each_pair's_order": {"agree": 10, "disagree": 0}, "mean_difference": 0.264, "mean_absolute_difference_as_percent_of_the_mean_size": 5.1, "mean_absolute_difference_in_changes_between_members_as_percent_of_their_mean_size": 8.4}, "PBEsol against r²SCAN": {"on_each_member's_sign": {"agree": 5, "disagree": 0}, "on_each_pair's_order": {"agree": 10, "disagree": 0}, "mean_difference": 0.056, "mean_absolute_difference_as_percent_of_the_mean_size": 2.1, "mean_absolute_difference_in_changes_between_members_as_percent_of_their_mean_size": 4.5}, "RPBE against r²SCAN": {"on_each_member's_sign": {"agree": 5, "disagree": 0}, "on_each_pair's_order": {"agree": 7, "disagree": 2, "too_close_to_tell": 1}, "mean_difference": -0.74, "mean_absolute_difference_as_percent_of_the_mean_size": 14.3, "mean_absolute_difference_in_changes_between_members_as_percent_of_their_mean_size": 15.7}, "HSE06 against r²SCAN": {"on_each_member's_sign": {"agree": 5, "disagree": 0}, "on_each_pair's_order": {"agree": 10, "disagree": 0}, "mean_difference": -0.048, "mean_absolute_difference_as_percent_of_the_mean_size": 2.9, "mean_absolute_difference_in_changes_between_members_as_percent_of_their_mean_size": 6.4}}}]}